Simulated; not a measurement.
{"formula": "Cs2LiBiCl6", "space_group": "Fm-3m", "property": "relaxed structure and formation energy", "method": {"name": "r²SCAN+rVV10", "program": "dft"}, "notes": ["A learned potential took the relaxation's first steps, and DFT finished it. No distortion of lower symmetry was looked for, except any that an order of spins or orbitals brings, so the crystal may be unstable against one.", "The values with spin–orbit coupling rest on a further run, with no atom moved. All the others leave it out. In our tests on four compounds of Pb, formation energies lay 0.12 eV per atom below measured enthalpies on average without the coupling, and 0.03 below with it.", "The hull is built from a list of measured and predicted phases of these elements, in the same method. Most of those were relaxed by a learned potential and then loosely by DFT, which in a few left the potential's cell as it was.", "Without spin–orbit coupling, which lowers free atoms of Tl, Pb, Bi and Po, the cohesive energy is too high.", "The formation energy is relative to bcc Cs, bcc Li, rhombohedral Bi and Cl₂ molecules.", "Our list of phases has no other structure of this formula, so none was compared.", "The relaxed crystal is itself among the listed phases, one from the Materials Project.", "Without spin–orbit coupling, the gap in r²SCAN+rVV10 of a compound of Pb, Bi or Po can be far wider than the real one, as it is in PbTe and Bi₂Te₃.", "With spin–orbit coupling a gap in r²SCAN+rVV10 is usually too narrow, so it needn't be nearer the real one than the gap without."], "values": {"formation_energy_eV_per_atom": -1.936, "energy_above_hull_meV_per_atom": 0, "cohesive_energy_eV_per_atom": 3.3, "band_gap_eV": 4.03, "gap_is_direct": false, "least_direct_gap_eV": 4.39, "density_g_per_cm3": 3.99, "volume_Å3_per_atom": 28.93, "magnetic_order": "none", "formation_energy_with_spin_orbit_eV_per_atom": -1.891, "band_gap_with_spin_orbit_eV": 2.88, "least_direct_gap_with_spin_orbit_eV": 3.36, "dimensions_of_bonding": 3, "is_polar": false, "nearest_neighbours_Å": {"Li–Cl": 2.55, "Bi–Cl": 2.7, "Cs–Cl": 3.71}, "neighbours": {"Cs": "12 Cl at 3.71 Å [CsCl₁₂ cuboctahedron]", "Li": "6 Cl at 2.55 Å [LiCl₆ octahedron]", "Bi": "6 Cl at 2.70 Å [BiCl₆ octahedron]", "Cl": "1 Li at 2.55 Å, 1 Bi at 2.70 Å and 4 Cs at 3.71 Å"}, "lowest_mixture_of_other_formulas": [{"formula": "Cs3Bi2Cl9", "space_group": "Pnma", "share_of_atoms": 0.467, "formation_energy_eV_per_atom": -1.798, "structure_is_from": "the Materials Project"}, {"formula": "Cs3BiCl6", "space_group": "P4_2/m", "share_of_atoms": 0.333, "formation_energy_eV_per_atom": -1.982, "structure_is_from": "our own calculations"}, {"formula": "LiCl", "space_group": "Fm-3m", "share_of_atoms": 0.2, "formation_energy_eV_per_atom": -2.126, "structure_is_from": "the Materials Project"}], "energy_above_that_mixture_meV_per_atom": -11}, "structure": {"cell": {"a": 10.498}, "sites": [["Cs", "8c", 0.25, 0.25, 0.25], ["Li", "4a", 0, 0, 0], ["Bi", "4b", 0.5, 0.5, 0.5], ["Cl", "24e", 0.2432, 0, 0]], "relaxed_in": "r²SCAN+rVV10", "before_relaxation": {"source": "a calculated one from the Materials Project", "space_group": "Fm-3m", "cell": {"a": 10.756}, "sites": [["Cs", "8c", 0.25, 0.25, 0.25], ["Li", "4a", 0, 0, 0], ["Bi", "4b", 0.5, 0.5, 0.5], ["Cl", "24e", 0.2463, 0, 0]]}}, "notes_on_the_results": {"notes": ["Through its 6 Cl, Li shares corners with 6 Bi. Through its 6 Cl, Bi shares corners with 6 Li. That count leaves out Cs.", "No moments survive from a start with parallel spins.", "The band gap is indirect, from X to L. The least direct gap lies at L."], "on_the_method": {"known_error": "On compounds with a large volume per atom in our tests, it missed measured formation enthalpies by 0.06 eV per atom and volumes by 1.7% on average. Its competing phases and elements may have used any of our builds. Put on one zero, their energies agreed within 0.13 meV per atom in nine of ten, but about one magnetic run in fifty ended in another state."}}, "run_times": {"relaxation_and_ground_state": ["The learned potential PET-MAD, first guess at the structure, which DFT may not use (10 atoms): 11 s on 4 vCPUs (Intel Xeon).", "r²SCAN+rVV10 single point, 3 runs (10 atoms): from 6 s (5×5×5 k-mesh) to 7 s (3×3×3 k-mesh) on 4 vCPUs (AMD EPYC), summing to 20 s.", "r²SCAN+rVV10 relaxation (10 atoms, 3×3×3 k-mesh, 4 steps): 10 s on 4 vCPUs (Intel Xeon).", "r²SCAN+rVV10 single point with band energies, 2 runs (10 atoms, 3×3×3 k-mesh): 6 s (bands at 6 k-points) and 11 s (bands at 22 k-points) on 4 vCPUs (Intel Xeon).", "r²SCAN+rVV10+SOC single point with band energies, 2 runs (10 atoms, 3×3×3 k-mesh): 5 s (bands at 9 k-points) and 7 s (with a search for the band edges over many further k-points) on 16 vCPUs (AMD EPYC).", "Together these used 7.1 vCPU-minutes."]}}